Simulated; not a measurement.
{"material": "amorphous Ba₂In₂O₅ on 4H-SiC", "family": "amorphous insulators on GaN and silicon carbide", "design": {"channel": "4H-SiC", "host": "In", "guest": "Ba", "share": 0.5, "nitrogen": 0}, "what": "one cell of amorphous Ba₂In₂O₅", "formula": "Ba22In22O55", "method": "Quenched from the melt with the learned potential PET-MAD, which also gave the vibrations, and relaxed with its cell in r²SCAN (our DFT code). The gap with vibrations is from one snapshot, so its difference from the gap at rest is noisy. A gap is at Γ. It passes over one filled level for every 20 anions, and up to as many empty ones that are spread over fewer than ten atoms. The optical permittivity is from r²SCAN in VASP.", "check_against_measurements": {"summary": "Barriers for holes were compared with 18 photoemission values from three groups, mostly of simple oxides on GaN. A change of insulator within one group's values was 0.63 eV off, against 1.03 eV for predicting no change, but among the metal oxides alone it was hardly better than predicting no change. Barriers for electrons failed the same check (1.6 eV off, no better than no change), and oxynitrides, the interface's own dipole and the other properties are unchecked.", "properties": {"barrier for holes": {"bar": "missed, with an error in a change of 0.63 eV, where 0.5 was allowed and predicting no change gives 1.03", "least_change_taken_as_resolved": "0.65 eV"}}, "failed": {"barrier for electrons": "an error in a change of 1.63 eV, against a bar of 0.50 and 1.60 for predicting no change"}}, "caveats": ["The hybrid's gaps of these glasses can miss those of real films by about 2 eV either way. Silica's is 9.9 eV against a measured 8.9 (Afanas'ev and Stesmans, 2000), and MgO's barriers on GaN are 2.3 eV for holes and 0.1 for electrons, against a measured 1.2 and 2.8 (Supardan and colleagues, 2019)."], "caution": "Some of these results are doubtful; see the notes after them.", "quench_ps": 13.8, "partly_crystallised": false, "density_g_cm3": 5.438, "optical_permittivity_zz": 3.589, "gap_ev": {"r2scan": 1.971, "hse06": 2.921, "dielectric_dependent_pbe0": 3.891, "dielectric_dependent_pbe0_with_vibrations": 3.791}, "cations": {"Ba": {"anions_around": 5.545, "median_bond_angstrom": 2.719}, "In": {"anions_around": 4.5, "median_bond_angstrom": 2.108}}, "largest_force_left_ev_angstrom": 0.033, "structure_from_learned_potential": {"lattice_angstrom": [[12.54, 0.0, 0.0], [0.0, 12.54, 0.0], [0.0, 0.0, 12.54]], "sites_fractional": [["Ba", 0.2071, 0.1102, 0.6244], ["O", 0.5351, 0.543, 0.221], ["O", 0.4834, 0.9777, 0.5546], ["In", 0.2655, 0.8363, 0.221], ["Ba", 0.9956, 0.7642, 0.3528], ["In", 0.1008, 0.5702, 0.5868], ["In", 0.3562, 0.8836, 0.4872], ["Ba", 0.4049, 0.4058, 0.5529], ["O", 0.1864, 0.7326, 0.3156], ["O", 0.8208, 0.8157, 0.0302], ["O", 0.6332, 0.4866, 0.899], ["Ba", 0.1618, 0.3351, 0.4148], ["O", 0.6854, 0.0226, 0.4182], ["In", 0.8356, 0.7306, 0.601], ["O", 0.6827, 0.9877, 0.7156], ["In", 0.8128, 0.6952, 0.1367], ["Ba", 0.3843, 0.0756, 0.099], ["O", 0.3765, 0.431, 0.7887], ["Ba", 0.0908, 0.3476, 0.9558], ["In", 0.5924, 0.5366, 0.063], ["O", 0.8699, 0.5062, 0.8518], ["O", 0.7275, 0.2617, 0.9292], ["In", 0.211, 0.8852, 0.9555], ["O", 0.9004, 0.3367, 0.0391], ["In", 0.9886, 0.2534, 0.6457], ["Ba", 0.8998, 0.0547, 0.4411], ["In", 0.6552, 0.9426, 0.5553], ["O", 0.0417, 0.1978, 0.5028], ["In", 0.1846, 0.0322, 0.3349], ["Ba", 0.9104, 0.4389, 0.2137], ["Ba", 0.3623, 0.2478, 0.8533], ["O", 0.7709, 0.5784, 0.6363], ["In", 0.8484, 0.9542, 0.7221], ["O", 0.7622, 0.5492, 0.0729], ["Ba", 0.9978, 0.6665, 0.8898], ["Ba", 0.1106, 0.8438, 0.6488], ["O", 0.5197, 0.1439, 0.934], ["Ba", 0.4623, 0.877, 0.743], ["O", 0.3484, 0.7118, 0.1512], ["O", 0.874, 0.7919, 0.7562], ["Ba", 0.2917, 0.6127, 0.8249], ["O", 0.1499, 0.5383, 0.9482], ["O", 0.7753, 0.4808, 0.3495], ["O", 0.3569, 0.8221, 0.9132], ["O", 0.3468, 0.9482, 0.3182], ["In", 0.5422, 0.6786, 0.5602], ["Ba", 0.5878, 0.8886, 0.2937], ["O", 0.9809, 0.0486, 0.6762], ["O", 0.3128, 0.2377, 0.5292], ["O", 0.9587, 0.6431, 0.1922], ["In", 0.7784, 0.418, 0.9595], ["In", 0.6131, 0.2121, 0.0572], ["In", 0.5332, 0.4739, 0.771], ["O", 0.0972, 0.787, 0.0138], ["O", 0.6046, 0.3735, 0.1017], ["In", 0.2496, 0.3038, 0.1765], ["Ba", 0.6989, 0.3861, 0.5044], ["O", 0.125, 0.6556, 0.724], ["O", 0.2192, 0.9517, 0.1117], ["O", 0.5098, 0.1966, 0.1943], ["O", 0.25, 0.1727, 0.2847], ["O", 0.5727, 0.3524, 0.6708], ["O", 0.6619, 0.7811, 0.6049], ["O", 0.7436, 0.1041, 0.0919], ["O", 0.5595, 0.5519, 0.4608], ["O", 0.1645, 0.9789, 0.8279], ["Ba", 0.6862, 0.9546, 0.9726], ["O", 0.0177, 0.1262, 0.001], ["Ba", 0.7067, 0.6741, 0.8329], ["Ba", 0.3588, 0.6021, 0.341], ["O", 0.1131, 0.3926, 0.1976], ["Ba", 0.4567, 0.143, 0.4052], ["O", 0.2253, 0.516, 0.4984], ["Ba", 0.6683, 0.1934, 0.7555], ["O", 0.8463, 0.8933, 0.5517], ["O", 0.3487, 0.4011, 0.2651], ["O", 0.8605, 0.0462, 0.8694], ["In", 0.0309, 0.0811, 0.8398], ["O", 0.0335, 0.9749, 0.3019], ["O", 0.5112, 0.6338, 0.7177], ["In", 0.6568, 0.5854, 0.3265], ["O", 0.3139, 0.8234, 0.637], ["O", 0.8319, 0.3015, 0.6678], ["O", 0.9866, 0.6852, 0.5363], ["O", 0.4639, 0.7632, 0.4366], ["In", 0.4517, 0.7799, 0.045], ["O", 0.2028, 0.965, 0.4866], ["O", 0.5247, 0.914, 0.1006], ["Ba", 0.989, 0.9433, 0.0985], ["O", 0.7159, 0.7291, 0.2693], ["O", 0.0913, 0.2272, 0.7745], ["Ba", 0.1558, 0.6002, 0.1321], ["O", 0.2766, 0.2539, 0.0252], ["O", 0.0142, 0.4287, 0.6193], ["In", 0.8592, 0.1773, 0.9981], ["O", 0.5617, 0.6793, 0.9844], ["In", 0.8715, 0.4639, 0.6952], ["In", 0.5117, 0.362, 0.2453], ["O", 0.5408, 0.3239, 0.4029]]}, "structure_after_r2scan": {"lattice_angstrom": [[12.224, 0.272, 0.104], [0.272, 12.618, 0.31], [0.104, 0.31, 12.739]], "sites_fractional": [["Ba", 0.2215, 0.1002, 0.6272], ["O", 0.5451, 0.5394, 0.2262], ["O", 0.4724, 0.9774, 0.5499], ["In", 0.2583, 0.8376, 0.2206], ["Ba", 0.9821, 0.757, 0.3491], ["In", 0.1022, 0.5684, 0.5914], ["In", 0.3518, 0.8816, 0.4852], ["Ba", 0.4075, 0.4032, 0.559], ["O", 0.1782, 0.7301, 0.3109], ["O", 0.8217, 0.8155, 0.0213], ["O", 0.6296, 0.4897, 0.904], ["Ba", 0.1604, 0.3427, 0.4186], ["O", 0.6782, 0.0253, 0.4122], ["In", 0.8347, 0.7357, 0.6056], ["O", 0.6718, 0.9896, 0.7102], ["In", 0.8095, 0.6957, 0.1302], ["Ba", 0.3749, 0.0809, 0.1081], ["O", 0.3773, 0.4376, 0.788], ["Ba", 0.0828, 0.35, 0.9404], ["In", 0.5973, 0.5381, 0.0681], ["O", 0.884, 0.4885, 0.856], ["O", 0.7276, 0.2613, 0.932], ["In", 0.213, 0.8844, 0.9485], ["O", 0.9025, 0.3232, 0.0455], ["In", 0.9902, 0.2478, 0.6388], ["Ba", 0.8992, 0.0585, 0.4368], ["In", 0.6513, 0.9488, 0.5527], ["O", 0.0346, 0.2016, 0.493], ["In", 0.1783, 0.0376, 0.3371], ["Ba", 0.9092, 0.4377, 0.2085], ["Ba", 0.3604, 0.2557, 0.8589], ["O", 0.7726, 0.5851, 0.6506], ["In", 0.8436, 0.9573, 0.7202], ["O", 0.7711, 0.5522, 0.0637], ["Ba", 0.9909, 0.6646, 0.8961], ["Ba", 0.1024, 0.8412, 0.645], ["O", 0.5183, 0.1497, 0.9435], ["Ba", 0.464, 0.8615, 0.7354], ["O", 0.3524, 0.7148, 0.1571], ["O", 0.8722, 0.7937, 0.7558], ["Ba", 0.2884, 0.6167, 0.829], ["O", 0.1483, 0.5329, 0.9534], ["O", 0.7898, 0.4856, 0.3587], ["O", 0.3652, 0.8192, 0.9112], ["O", 0.3368, 0.9452, 0.3138], ["In", 0.5452, 0.6769, 0.5594], ["Ba", 0.5827, 0.8897, 0.2947], ["O", 0.9761, 0.0542, 0.6708], ["O", 0.3169, 0.2389, 0.5323], ["O", 0.9599, 0.6451, 0.1873], ["In", 0.7784, 0.4125, 0.9643], ["In", 0.6123, 0.2132, 0.0615], ["In", 0.538, 0.4764, 0.7722], ["O", 0.1018, 0.7813, 0.0035], ["O", 0.6217, 0.3734, 0.1065], ["In", 0.2493, 0.3127, 0.1781], ["Ba", 0.7066, 0.3813, 0.5066], ["O", 0.1181, 0.6489, 0.7255], ["O", 0.2193, 0.9463, 0.0989], ["O", 0.5068, 0.2026, 0.1958], ["O", 0.2478, 0.1753, 0.2847], ["O", 0.5802, 0.3572, 0.6764], ["O", 0.6593, 0.7841, 0.595], ["O", 0.7439, 0.0951, 0.0929], ["O", 0.5642, 0.5514, 0.4659], ["O", 0.1646, 0.9723, 0.8158], ["Ba", 0.6779, 0.9592, 0.9707], ["O", 0.0198, 0.1098, 0.9909], ["Ba", 0.7071, 0.6732, 0.8374], ["Ba", 0.3595, 0.6018, 0.3443], ["O", 0.1121, 0.4023, 0.2142], ["Ba", 0.4568, 0.1462, 0.4025], ["O", 0.2295, 0.5186, 0.4992], ["Ba", 0.6753, 0.1924, 0.7631], ["O", 0.8452, 0.9011, 0.556], ["O", 0.3509, 0.4069, 0.2578], ["O", 0.8517, 0.0493, 0.8609], ["In", 0.0267, 0.0777, 0.8312], ["O", 0.0331, 0.9731, 0.2982], ["O", 0.515, 0.6381, 0.7187], ["In", 0.6612, 0.5863, 0.3307], ["O", 0.3113, 0.8145, 0.6336], ["O", 0.8328, 0.3037, 0.6726], ["O", 0.9854, 0.6873, 0.5357], ["O", 0.4629, 0.7617, 0.4349], ["In", 0.4535, 0.786, 0.0492], ["O", 0.197, 0.9704, 0.4883], ["O", 0.5196, 0.9172, 0.1042], ["Ba", 0.9876, 0.9325, 0.0967], ["O", 0.7156, 0.7291, 0.2659], ["O", 0.0948, 0.2203, 0.767], ["Ba", 0.1621, 0.5992, 0.1324], ["O", 0.2702, 0.2634, 0.0296], ["O", 0.0191, 0.4254, 0.6181], ["In", 0.8606, 0.1705, 0.0003], ["O", 0.5724, 0.6863, 0.9944], ["In", 0.8746, 0.4608, 0.7002], ["In", 0.519, 0.363, 0.2478], ["O", 0.5477, 0.3226, 0.4044]]}, "notes_on_the_results": {"known_limit": "Against 12 measured cases on GaN and SiC, ten of this method's conduction edges were within about 0.8 eV, as often high as low. MgO's was about 3 eV too low, and that of an oxide of Al and Ti 1.5 eV too high. So a change in the barrier for electrons between insulators was no better than predicting none. "}, "run_times": ["r²SCAN and HSE06 on the channel's crystal in our DFT code (8 atoms): 8 s on 16 vCPUs (Intel Xeon).", "melt, quench and vibrations of the glass with PET-MAD, 6 runs (99 atoms): 1,519 to 2,910 s each on 4 vCPUs (AMD EPYC).", "r²SCAN relaxation of the glass in our DFT code, 6 runs (99 atoms): 321 to 1,071 s each on 16 vCPUs (AMD EPYC, Intel Xeon).", "levels of the glass in our DFT code, once with HSE06 and twice with dielectric-dependent PBE0, 6 runs (99 atoms): 305 to 490 s each on 16 vCPUs (AMD EPYC).", "melt and quench of the insulator on the channel with PET-MAD, 10 runs (279 atoms): 739 to 1,458 s each on 16 vCPUs (AMD EPYC, Intel Xeon).", "r²SCAN relaxation of the stack in our DFT code, 10 runs (375 atoms): 306 to 617 s each on 16 vCPUs (AMD EPYC, Intel Xeon)."]}